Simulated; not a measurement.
{"formula": "ZrFeIrAl", "space_group": "F-43m", "property": "lattice thermal conductivity", "of": {"temperature_K": 600}, "method": {"name": "the phonons' Boltzmann equation with three-phonon, four-phonon and isotope scattering, and wave-like tunnelling between branches, on forces from r²SCAN", "program": "The DFT code, phono3py 4.13 and FourPhonon 1.3, with our own scripts for the force constants", "known_error": "In our test of r²SCAN near 300 K on 44 crystals that are bonded in three dimensions, it lay typically 13% above single crystals' measured values and 50% above polycrystals', and one in ten was off by a factor of 2."}, "notes": ["The crystal is taken as perfectly ordered, and any mixing of its elements on one kind of site, as in a solid solution, would usually lower the conductivity, and greatly if their masses differ widely.", "The conductivity is a mean over directions, for the perfect lattice as it is at 0 K, whether or not that survives to this temperature.", "The force constants were fitted to the forces in 84 randomly displaced supercells, with Born charges found by perturbation theory with r²SCAN.", "The strongest bonds set the cubic forces' share, which says little of a loosely held atom.", "The carriers' medians are weighted by the heat that each mode carries, and that of the free path needn't be the product of the other two. These medians follow whichever modes still carry the heat, so more scattering can raise them.", "Branches are counted from the lowest at each wavevector.", "The phonons' mesh has 3,375 wavevectors, and a listed mode's share of the heat is that of all its equivalent wavevectors together. The modes nearest Γ also stand for the longer waves that the mesh misses, so their shares, and those of the lowest frequencies, depend on the mesh.", "Tunnelling between branches is in the conductivity, and is left out of the shares of the heat and of the medians.", "The grains' walls are taken to scatter every phonon.", "Wavevectors q are in the reciprocal axes of the conventional cell.", "The values leave out spin–orbit coupling.", "The remaining notes are on the crystal's structure and ground state.", "r²SCAN puts the magnetic metals Cr, Fe and Co too low in energy beside many of their compounds, so one that has been made can seem unstable, most of all where that element is among its competing phases.", "In an intermetallic compound, boride, carbide or silicide of a transition metal, the gap in r²SCAN can be too wide as well as too narrow."], "structure": {"cell": {"a": 6.183}, "sites": [["Zr", "4a", 0, 0, 0], ["Fe", "4c", 0.25, 0.25, 0.25], ["Ir", "4d", 0.75, 0.75, 0.75], ["Al", "4b", 0.5, 0.5, 0.5]], "relaxed_in": "r²SCAN", "starting_structure": "a calculated one from the Open Quantum Materials Database"}, "values": {"conductivity_W_per_m_K": 7.5, "isotopically_pure_conductivity_W_per_m_K": 7.6, "conductivity_in_100_nm_grains_W_per_m_K": 5.4, "frequency_below_which_heat_is_carried_in_100_nm_grains_cm-1": {"50%": 97, "90%": 249}, "percent_of_heat_by_the_lowest_three_branches_in_100_nm_grains": 75, "lattice_thermal_diffusivity_mm2_per_s": 2.7, "isochoric_heat_capacity_MJ_per_m3_K": 2.74, "heat_carriers": {"median_free_path_nm": 24, "median_speed_km_per_s": 2.9, "median_lifetime_ps": 8.3, "percent_of_heat_capacity_that_carries_half_the_heat": 1.7}, "frequency_below_which_heat_is_carried_cm-1": {"50%": 85, "90%": 238}, "percent_of_heat_by_frequency_cm-1": {"0 to 50": 23, "50 to 100": 41, "100 to 150": 17, "150 to 200": 3, "200 to 250": 9, "250 to 300": 3, "over 300": 5}, "percent_of_heat_by_branch": {"1": 24, "2": 23, "3": 34, "4": 1, "5": 1, "6": 3, "7 to 12": 14}, "modes_that_carry_the_most_heat": [{"branch": 3, "at": "q = (1/15, 1/15, 1/15)", "equivalent_wavevectors": 8, "frequency_cm-1": 37, "speed_km_per_s": 5.8, "lifetime_ps": 34, "percent_of_heat": 4.7}, {"branch": 3, "at": "q = (1/5, 1/15, 1/15)", "equivalent_wavevectors": 24, "frequency_cm-1": 68, "speed_km_per_s": 5.2, "lifetime_ps": 15, "percent_of_heat": 3.6}, {"branch": 3, "at": "q = (2/15, 2/15, 0)", "equivalent_wavevectors": 12, "frequency_cm-1": 59, "speed_km_per_s": 5.4, "lifetime_ps": 21, "percent_of_heat": 3.0}, {"branch": 3, "at": "q = (2/15, 0, 0)", "equivalent_wavevectors": 6, "frequency_cm-1": 41, "speed_km_per_s": 5.6, "lifetime_ps": 33, "percent_of_heat": 3.0}, {"branch": 1, "at": "q = (1/15, 1/15, 1/15)", "equivalent_wavevectors": 8, "frequency_cm-1": 20, "speed_km_per_s": 3.2, "lifetime_ps": 55, "percent_of_heat": 2.4}, {"branch": 2, "at": "q = (1/15, 1/15, 1/15)", "equivalent_wavevectors": 8, "frequency_cm-1": 20, "speed_km_per_s": 3.2, "lifetime_ps": 55, "percent_of_heat": 2.4}, {"branch": 3, "at": "q = (4/15, 2/15, 0)", "equivalent_wavevectors": 24, "frequency_cm-1": 88, "speed_km_per_s": 4.6, "lifetime_ps": 10, "percent_of_heat": 1.8}, {"branch": 3, "at": "q = (1/5, 1/5, 1/15)", "equivalent_wavevectors": 24, "frequency_cm-1": 87, "speed_km_per_s": 4.8, "lifetime_ps": 9.5, "percent_of_heat": 1.7}], "heat_capacity_weighted_anharmonic_linewidth_percent_of_frequency": 0.97, "cubic_forces_at_classical_thermal_displacements_percent_of_harmonic": 14, "four_phonon_percent_of_heat_carrying_phonons_scattering": 5, "tunnelling_percent_of_conductivity": 2}, "ground_state": {"method": "r²SCAN", "program": "dft", "energy_above_hull_meV_per_atom": 122, "magnetic_order": "none"}, "notes_on_the_results": {"notes": ["The conductivity would be 6% higher without four-phonon scattering, and 2% lower in the relaxation-time approximation.", "Our own correction for the longest sound waves, which phono3py's mesh samples poorly, gives 8% of the conductivity.", "By the fitted force constants, the lowest optical mode at Γ is 205 cm⁻¹, with 47% of its kinetic energy on Ir, 24% on Fe and 23% on Zr; and the lowest mode of the waves that double the cell, at L, is 104 cm⁻¹, moving the atoms mostly across the wavevector, with 77% of its kinetic energy on Ir and 19% on Zr. A mode can be low because its atoms are heavy, so these shares needn't show which atom is held most loosely.", "A separate calculation of its harmonic spectrum, by frozen waves, found no imaginary mode at its own wavevectors."]}, "run_times": {"this_property": ["Drawing of randomly displaced supercells: 1 s on 4 vCPUs (AMD EPYC).", "r²SCAN single point, 84 runs: from 11 s (16 atoms, 3×3×3 k-mesh) to 34 s (32 atoms, 18 k-points) on 4 vCPUs (AMD EPYC), summing to 31 min.", "r²SCAN single point, 4 runs (32 atoms): from 12 s (24 k-points) to 16 s (36 k-points) on 16 vCPUs (AMD EPYC), summing to 57 s.", "r²SCAN DFPT permittivity and Born charges with their ground state (4 atoms, 9×9×9 k-mesh, 12×12×12 k-mesh for the density and further k-points of its own for the field's response): 42 s on 4 vCPUs (AMD EPYC).", "phono3py and FourPhonon, phonon Boltzmann transport with three-phonon scattering and randomly sampled four-phonon processes, after a fit of force constants to given forces (4 atoms, 3,375 three-phonon q-points): 2.9 min on 16 vCPUs (AMD EPYC).", "Together these used 3.1 vCPU-hours."]}}